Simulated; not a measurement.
{"material": "amorphous Si₅₀Ca₃₉Mg₁₁ oxide", "family": "silicate glasses and oxynitrides", "design": {"base": "Si", "second": "Mg", "second_percent": 11, "third": "Ca", "third_percent": 39, "fourth": null, "fourth_percent": 0, "nitrogen": 0}, "nominal_atomic_percent": {"Ca": 15.6, "Mg": 4.4, "O": 60.0, "Si": 20.0}, "method": "One cell of this glass, which learned potentials quenched from the melt and DFT then relaxed. One cell's values scatter about the glass's. Springs kept the hot anions from pairing. So fast a quench leaves more disorder than a real glass has, and the composition may really crystallise or unmix. VASP then calculated the cells in r²SCAN+rVV10 at one k-point, without spin. A cell counts as relaxed if no force is over 0.15 eV/Å. A learned potential proposes how the ions follow a strain or a field, and directions in which it slides are pinned. That can leave one cell's modulus a fifth too high. The moduli are Voigt's averages, an upper bound. Neighbours are counted within 1.32 times the cation's usual distance to its three nearest anions, and their means are over the cations. The mean bond length averages each kind of bond's median. The formation energy is from the elements' crystals and molecules, whose runs had their own cutoff and k-meshes, with no correction. The electrons' responses are plain r²SCAN's. The spectrum is of independent electrons on a finer mesh, with the empty bands raised by HSE06's shift. Tauc's line is fitted where α is 30,000 to 200,000 per cm, and no gap is given where it ends well below the cells' lowest transitions. The index is at 633 nm, from ε∞ in a finite field, with that spectrum's dispersion.", "check_against_measurements": {"summary": "Against measurements on dense films and bulk glasses of oxides and oxynitrides, this method's mean error, and its root-mean-square error in a change, were: density 1% low and 5% (45 cases); Young's modulus 18% low and 21% (29 cases); index 1% high and 3% (34 cases); dielectric constant κ 3% low and 37% (76 cases); Tauc gap 13% low and 23% (31 cases, and 1 with no value). Over amorphous materials of all sorts, they were 1% high and 2% for 50 bond lengths, and 1% high and 13% for 53 coordination numbers. No formation energy or thermal conductivity was compared.", "properties": {"density": {"bar": "met", "least_change_taken_as_resolved": "12%"}, "Young's modulus": {"bar": "missed, with an error in a change of 21% (23% among films), against a bar of 11% and 64% for predicting no change", "least_change_taken_as_resolved": "26%"}, "refractive index": {"bar": "missed, with an error in a change of 4.1% among films, against a bar of 3.5% and 19% for predicting no change", "least_change_taken_as_resolved": "7%"}, "dielectric constant κ": {"bar": "missed, with an error in a change of 37% (45% among films), against a bar of 15% and 90% for predicting no change", "least_change_taken_as_resolved": "45%"}, "Tauc gap": {"bar": "missed, with an error in a change of 23%, against a bar of 9% and 39% for predicting no change", "least_change_taken_as_resolved": "26%"}, "mean bond length": {"bar": "missed, with an error in a change of 2.7% among films, against a bar of 2% and 22% for predicting no change", "least_change_taken_as_resolved": "4%"}, "mean coordination number": {"bar": "missed, with an error in a change of 13% (15% among films), against a bar of 10% and 69% for predicting no change", "least_change_taken_as_resolved": "17%"}}}, "atoms_in_the_cell": {"Ca": 15, "Mg": 5, "O": 60, "Si": 20}, "density_g_per_cm3": 2.75, "youngs_modulus_gpa": 72.347, "mean_coordination": 4.75, "mean_bond_length_angstrom": 2.022, "formation_energy_ev_per_atom": -3.159, "static_dielectric_constant": 8.129, "refractive_index": 1.616, "tauc_gap_ev": 6.05, "bulk_modulus_gpa": 59.238, "shear_modulus_gpa": 27.902, "electronic_dielectric_constant": 2.572, "hse06_gap_between_levels_at_gamma_ev": 5.431, "failures": [], "structure_from_the_learned_potential": {"cubic_cell_side_angstrom": 11.088, "positions_angstrom": {"Ca": [[0.479, 5.042, 6.989], [9.996, 7.881, 5.364], [10.91, 8.195, 9.317], [7.943, 5.138, 1.442], [6.146, 5.295, 9.245], [0.997, 10.433, 3.387], [5.813, 10.833, 1.087], [3.797, 9.399, 5.931], [9.455, 0.326, 8.409], [2.943, 2.025, 7.384], [2.704, 10.518, 9.309], [9.579, 2.111, 1.637], [2.691, 5.84, 4.388], [1.171, 3.828, 10.951], [5.949, 1.114, 5.194]], "Mg": [[6.842, 8.194, 2.318], [1.412, 7.528, 0.985], [5.483, 6.891, 4.532], [8.314, 4.068, 4.806], [7.978, 2.892, 7.337]], "O": [[6.84, 2.264, 0.667], [8.145, 8.917, 6.55], [8.345, 10.292, 4.443], [8.457, 4.957, 6.765], [0.779, 2.144, 1.65], [7.832, 3.269, 2.832], [9.986, 0.186, 2.588], [9.03, 5.589, 3.767], [4.288, 2.604, 5.754], [0.378, 10.102, 8.337], [3.163, 2.971, 0.841], [7.49, 7.084, 8.25], [5.892, 10.029, 5.549], [5.01, 9.134, 2.193], [3.234, 10.341, 3.899], [9.888, 8.737, 3.002], [0.375, 6.095, 4.732], [9.446, 2.568, 8.72], [9.74, 3.721, 0.107], [2.259, 1.927, 9.689], [5.917, 5.045, 0.332], [5.151, 3.223, 2.571], [4.766, 2.601, 10.053], [0.56, 9.38, 5.616], [2.39, 8.343, 9.855], [0.12, 4.472, 9.126], [10.093, 6.879, 7.547], [7.275, 0.827, 7.367], [4.343, 7.13, 0.222], [6.572, 0.644, 9.854], [8.912, 9.268, 9.035], [7.115, 7.983, 4.329], [2.221, 8.742, 2.175], [6.369, 1.005, 2.941], [3.772, 7.789, 4.089], [10.916, 6.482, 2.144], [1.997, 6.041, 10.888], [3.935, 6.295, 8.912], [4.613, 0.335, 8.009], [10.797, 8.343, 0.465], [6.982, 3.23, 9.11], [3.814, 0.38, 0.104], [2.551, 5.781, 6.67], [0.635, 1.73, 4.26], [3.681, 5.289, 1.971], [8.745, 5.238, 9.33], [10.803, 0.618, 6.468], [4.844, 5.061, 4.741], [11.041, 4.023, 3.124], [4.963, 4.716, 7.28], [4.769, 7.306, 6.549], [1.011, 2.949, 6.503], [7.772, 9.875, 1.838], [6.722, 3.316, 5.713], [2.511, 3.456, 3.307], [2.307, 10.94, 6.908], [6.364, 9.538, 8.438], [8.425, 7.264, 1.315], [5.943, 6.485, 2.438], [9.531, 2.736, 5.607]], "Si": [[3.139, 6.955, 10.185], [6.548, 2.439, 2.313], [0.777, 10.458, 6.798], [10.595, 5.546, 3.495], [6.159, 0.088, 8.309], [8.917, 10.157, 2.907], [4.002, 6.101, 7.255], [6.341, 2.25, 10.167], [9.891, 7.758, 1.645], [5.201, 3.916, 5.809], [10.989, 2.09, 5.744], [9.759, 3.912, 9.574], [3.609, 9.027, 3.003], [1.023, 2.779, 3.073], [8.752, 6.042, 7.89], [5.003, 6.017, 1.234], [7.257, 9.321, 5.207], [7.727, 8.717, 8.141], [3.684, 3.682, 2.187], [3.48, 1.864, 10.734]]}}, "structure_relaxed_by_dft": {"cubic_cell_side_angstrom": 11.067, "positions_angstrom": {"Ca": [[0.506, 5.061, 6.982], [9.955, 7.852, 5.341], [10.886, 8.159, 9.303], [7.927, 5.138, 1.428], [6.135, 5.253, 9.224], [1.019, 10.394, 3.39], [5.824, 10.81, 1.065], [3.802, 9.363, 5.951], [9.412, 0.296, 8.369], [2.917, 2.024, 7.369], [2.683, 10.512, 9.292], [9.573, 2.126, 1.675], [2.69, 5.864, 4.371], [1.166, 3.849, 10.927], [5.874, 1.099, 5.156]], "Mg": [[6.855, 8.185, 2.319], [1.427, 7.474, 1.03], [5.51, 6.875, 4.535], [8.274, 4.057, 4.78], [7.959, 2.856, 7.293]], "O": [[6.82, 2.262, 0.663], [8.144, 8.927, 6.572], [8.355, 10.28, 4.446], [8.395, 4.938, 6.73], [0.799, 2.141, 1.629], [7.813, 3.285, 2.825], [9.997, 0.192, 2.586], [9.003, 5.59, 3.753], [4.239, 2.596, 5.727], [0.342, 10.054, 8.305], [3.164, 3.004, 0.838], [7.451, 7.058, 8.229], [5.883, 10.009, 5.542], [5.025, 9.126, 2.188], [3.251, 10.331, 3.915], [9.88, 8.715, 2.992], [0.377, 6.067, 4.728], [9.429, 2.539, 8.696], [9.709, 3.706, 0.109], [2.242, 1.947, 9.676], [5.894, 5.042, 0.336], [5.134, 3.209, 2.584], [4.757, 2.612, 10.023], [0.54, 9.355, 5.58], [2.407, 8.332, 9.761], [0.104, 4.482, 9.109], [10.053, 6.857, 7.521], [7.25, 0.805, 7.344], [4.338, 7.151, 0.229], [6.551, 0.633, 9.835], [8.863, 9.225, 9.081], [7.146, 7.972, 4.337], [2.24, 8.711, 2.195], [6.376, 0.995, 2.932], [3.803, 7.785, 4.104], [10.905, 6.455, 2.141], [2.009, 6.04, 10.859], [3.963, 6.271, 8.904], [4.58, 0.344, 8.004], [10.818, 8.315, 0.465], [6.977, 3.208, 9.07], [3.81, 0.4, 0.12], [2.562, 5.825, 6.655], [0.633, 1.722, 4.255], [3.673, 5.313, 1.987], [8.703, 5.208, 9.303], [10.774, 0.62, 6.459], [4.829, 5.057, 4.727], [10.993, 3.991, 3.113], [4.948, 4.69, 7.262], [4.819, 7.296, 6.548], [0.993, 2.963, 6.492], [7.778, 9.86, 1.833], [6.687, 3.278, 5.68], [2.497, 3.478, 3.312], [2.29, 10.908, 6.898], [6.322, 9.508, 8.429], [8.42, 7.255, 1.289], [5.953, 6.483, 2.442], [9.489, 2.723, 5.587]], "Si": [[3.152, 6.959, 10.151], [6.535, 2.439, 2.309], [0.759, 10.425, 6.774], [10.572, 5.52, 3.49], [6.128, 0.08, 8.291], [8.922, 10.144, 2.906], [4.024, 6.102, 7.246], [6.329, 2.245, 10.14], [9.888, 7.738, 1.633], [5.173, 3.897, 5.789], [10.955, 2.09, 5.733], [9.728, 3.887, 9.552], [3.633, 9.019, 3.014], [1.026, 2.765, 3.065], [8.709, 6.014, 7.86], [4.995, 6.032, 1.239], [7.264, 9.318, 5.218], [7.693, 8.689, 8.152], [3.677, 3.701, 2.194], [3.469, 1.885, 10.719]]}}, "run_times": ["melt and quench on the learned potential PET-MAD-S 1.6 (with VASP's single points, to correct its pressure), 6 runs (100 atoms): 6,251 to 7,120 s each on 4 vCPUs (AMD EPYC).", "r²SCAN+rVV10 relaxation in VASP, 6 runs (100 atoms): 255 to 1,038 s each on 16 vCPUs (AMD EPYC, Intel Xeon).", "r²SCAN response to a field in VASP, 4 runs (100 atoms): 1,024 to 2,214 s each on 16 vCPUs (AMD EPYC, Intel Xeon).", "r²SCAN+rVV10 force constants in VASP, 4 runs (100 atoms): 501 to 854 s each on 16 vCPUs (AMD EPYC, Intel Xeon).", "r²SCAN+rVV10 elastic constants in VASP, 6 runs (100 atoms): 884 to 1,350 s each on 16 vCPUs (AMD EPYC, Intel Xeon).", "HSE06 levels in VASP, 4 runs (100 atoms): 162 to 430 s each on 16 vCPUs (AMD EPYC, Intel Xeon).", "r²SCAN optical spectrum in VASP, 4 runs (100 atoms): 575 to 1,032 s each on 16 vCPUs (AMD EPYC, Intel Xeon)."]}